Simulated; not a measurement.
{"formula": "RaCrF6", "space_group": "C2/m", "property": "relaxed structure and formation energy", "method": {"name": "r²SCAN+U (U = 1 eV on Cr)", "program": "dft", "known_error": "On oxides and halides with a U in our tests, it missed measured formation enthalpies by 0.03 eV per atom and volumes by 1% on average."}, "notes": ["DFT took every step of the relaxation. No distortion of lower symmetry was looked for, except any that an order of spins or orbitals brings, so the crystal may be unstable against one.", "The values with spin–orbit coupling rest on a further run, with no atom moved and the spins started along c. All the others leave it out.", "The hull is built from a list of measured and predicted phases of these elements, in the same method. Most of those were relaxed by a learned potential and then loosely by DFT, which in a few left the potential's cell as it was.", "The energies of the metals with a U, and of O₂, F₂ and Cl₂, each have a shift that is fitted to measured formation enthalpies.", "In our tests on fluorides of Cr and Co, the method favoured the metal's higher valence by about 0.2 eV per metal atom, which bears on the energy above the hull.", "A label such as F1 counts that element's sites, in the structure's order.", "The formation energy is relative to bcc Ra, Cr's fitted energy and F₂'s fitted energy.", "Nearly all the compounds of Ra from which the hull is built are copies of like elements' compounds, so a missing competing phase is likelier than usual.", "Radium has no stable isotope, so this crystal is radioactive.", "In our tests on five chlorides and bromides, the gap in r²SCAN with a U was up to 1.5 eV too narrow. We have tested no fluoride, whose gap may be several eV too narrow.", "r²SCAN+U can choose the wrong magnetic order, or give one to a crystal that really has none.", "With a U, an order of the d orbitals can distort a crystal far more than it really does."], "caution": "Some of these results are doubtful; see the notes after them.", "values": {"formation_energy_eV_per_atom": -3.326, "energy_above_hull_meV_per_atom": 0, "band_gap_eV": 1.1, "gap_is_direct": true, "least_direct_gap_eV": 1.1, "density_g_per_cm3": 5.53, "volume_Å3_per_atom": 14.72, "magnetic_order": "ferromagnetic", "kind_of_order_is_decided_in_this_method": false, "net_moment_μB_per_formula_unit": 2.0, "formation_energy_with_spin_orbit_eV_per_atom": -3.324, "band_gap_with_spin_orbit_eV": 1.1, "dimensions_of_bonding": 3, "is_polar": false, "nearest_neighbours_Å": {"Cr–F": 1.81, "Ra–F": 2.82}, "neighbours": {"Ra": "12 F at 2.82 to 2.96 Å", "Cr": "6 F (4 at 1.81 and 2 at 1.86 Å) [CrF₆ octahedron]", "F1": "1 Cr at 1.86 Å and 2 Ra at 2.82 and 2.90 Å", "F2": "1 Cr at 1.81 Å and 2 Ra at 2.88 and 2.96 Å"}, "shortest_distances_of_other_pairs_Å": {"Ra–Cr": 3.64}, "lowest_mixture_of_other_formulas": [{"formula": "RaCr2F10", "space_group": "Imm2", "share_of_atoms": 0.812, "formation_energy_eV_per_atom": -3.03, "structure_is_by_analogy": true}, {"formula": "RaF2", "space_group": "Fm-3m", "share_of_atoms": 0.188, "formation_energy_eV_per_atom": -4.086}], "energy_above_that_mixture_meV_per_atom": -98}, "structure": {"cell": {"a": 6.558, "b": 7.557, "c": 4.868, "beta": 102.45}, "sites": [["Ra", "2a", 0, 0, 0], ["Cr", "2d", 0, 0.5, 0.5], ["F", "4i", 0.2341, 0, 0.5771], ["F", "8j", 0.0913, 0.3325, 0.7642]], "relaxed_in": "r²SCAN+U (U = 1 eV on Cr)", "before_relaxation": {"source": "a guess, made by putting other elements into another crystal's structure, with its cell estimated from like compounds, by learned potentials and a fit to DFT's volumes", "space_group": "R-3m", "cell": {"a": 7.48, "c": 7.202}, "sites": [["Ra", "3a", 0, 0, 0], ["Cr", "3b", 0, 0, 0.5], ["F", "18h", 0.1155, 0.8845, 0.6536]]}}, "notes_on_the_results": {"notes": ["The lowest orders that were compared lie within 1 meV per magnetic atom of each other, so in this method the crystal would order only below about 10 K, if at all, unless other pairs of spins couple more strongly.", "The crystal's relaxation began in space group R-3m with 8 atoms in the primitive cell, and didn't keep that symmetry.", "Through its 12 F, Ra shares faces with 2 Cr, edges with 6 Ra, and corners with 6 Cr. Through its 6 F, Cr shares faces with 2 Ra, and corners with 6 Ra.", "Another structure of this formula, one built by analogy in space group R-3, lies 46 meV per atom above the crystal.", "The magnetic order is undecided, since the lowest states are too close to rank with confidence.", "The gap depends on the order: in r²SCAN+U and on the same k-points, another state, with opposed spins and no net moment, has a gap that is 0.09 eV wider.", "Occupations of the d shells' natural orbitals, out of 1 for each spin, with U = 1 eV on Cr: Cr, majority 0.97, 0.96, 0.36, 0.31, 0.27 and minority 0.29, 0.28, 0.19, 0.15 × 2.", "The electrons with a U may settle in several states, and this is the lowest that a search found in this cell. The orbitals with a U have less symmetry than the starting structure, and the atoms were free to follow.", "The band gap is direct, at the zone-boundary point k = (0, 1, 0). Both edges of the gap belong to the majority spin. Here k is in the reciprocal axes of the conventional cell."]}, "run_times": {"relaxation_and_ground_state": ["r²SCAN+U single point, 18 runs: from 11 s (8 atoms, 100 k-points, spin-polarised) to 43 s (16 atoms, 48 k-points, spin-polarised, light settings) on 4 vCPUs, summing to 6.6 min.", "r²SCAN+U single point, 2 runs (16 atoms, spin-polarised, light settings): 18 s (48 k-points) and 25 s (40 k-points) on 16 vCPUs (Intel Xeon).", "r²SCAN+U search for the lowest filling of the orbitals, 3 runs (8 atoms, 3×3×3 k-mesh, spin-polarised, light settings): 14 to 48 s each on 4 vCPUs, summing to 97 s.", "r²SCAN+U relaxation (8 atoms, 160 k-points, spin-polarised, 13 steps): 4.0 min on 4 vCPUs (AMD EPYC).", "r²SCAN+U relaxation, 5 runs (spin-polarised): from 41 s (8 atoms, 84 k-points, 8 steps) to 2.2 min (16 atoms, 192 k-points, 2 steps) on 16 vCPUs (Intel Xeon), summing to 6.2 min.", "r²SCAN+U single point with band energies, 2 runs (8 atoms, 384 k-points, spin-polarised): 14 s (bands at 150 k-points) and 21 s (bands at 5 k-points) on 16 vCPUs.", "r²SCAN+U single point with band energies (8 atoms, 48 k-points, bands at 12 k-points, spin-polarised): 11 s on 4 vCPUs (AMD EPYC).", "r²SCAN+U+SOC single point with band energies (8 atoms, 48 k-points, bands at 12 k-points): 49 s on 4 vCPUs (AMD EPYC).", "Together these used 2.9 vCPU-hours."]}}